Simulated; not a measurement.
{"material": "amorphous Zn₇₃Al₂₇ oxide", "family": "amorphous oxide semiconductors", "design": {"base": "Zn", "second": "Al", "second_percent": 27, "third": null, "third_percent": 0, "fourth": null, "fourth_percent": 0}, "nominal_atomic_percent": {"Al": 12.65, "O": 53.16, "Zn": 34.19}, "method": "One cell of this glass, which learned potentials quenched from the melt and DFT then relaxed. One cell's values scatter about the glass's. Springs kept the hot anions from pairing. So fast a quench leaves more disorder than a real glass has, and the composition may really crystallise or unmix. VASP then calculated the cells in r²SCAN+rVV10 at one k-point, without spin. A cell counts as relaxed if no force is over 0.15 eV/Å. A learned potential proposes how the ions follow a strain or a field, and directions in which it slides are pinned. That can leave one cell's modulus a fifth too high. The moduli are Voigt's averages, an upper bound. Neighbours are counted within 1.32 times the cation's usual distance to its three nearest anions, and their means are over the cations. The mean bond length averages each kind of bond's median. The formation energy is from the elements' crystals and molecules, whose runs had their own cutoff and k-meshes, with no correction. The electrons' responses are plain r²SCAN's. ε∞ is from our DFT code, by perturbation theory on a 3×3×3 mesh, with the cells as VASP had relaxed them. The ions' part of κ is VASP's, with Born charges from a finite field at one k-point. The spectrum is VASP's, of independent electrons on a 3×3×3 mesh, with the empty bands raised by HSE06's shift. Tauc's line is fitted where α is 30,000 to 200,000 per cm, and no gap is given where it ends well below the cells' lowest transitions. The index is at 633 nm, from our DFT code's ε∞, with that spectrum's dispersion.", "check_against_measurements": {"summary": "Against measurements on dense films and bulk glasses of oxides and oxynitrides, this method's mean error, and its root-mean-square error in a change, were: density 1% low and 5% (45 cases); Young's modulus 18% low and 21% (29 cases); index 1% high and 3% (34 cases); dielectric constant κ 3% low and 37% (76 cases); Tauc gap 13% low and 23% (31 cases, and 1 with no value). Over amorphous materials of all sorts, they were 1% high and 2% for 50 bond lengths, and 1% high and 13% for 53 coordination numbers. No formation energy or thermal conductivity was compared. Those cases had ε∞ from VASP's finite field at one k-point, so the index and κ with our DFT code's ε∞ haven't been compared with measurements.", "properties": {"density": {"bar": "met", "least_change_taken_as_resolved": "12%"}, "Young's modulus": {"bar": "missed, with an error in a change of 21% (23% among films), against a bar of 11% and 64% for predicting no change", "least_change_taken_as_resolved": "26%"}, "refractive index": {"bar": "missed, with an error in a change of 4.1% among films, against a bar of 3.5% and 19% for predicting no change", "least_change_taken_as_resolved": "7%"}, "dielectric constant κ": {"bar": "missed, with an error in a change of 37% (45% among films), against a bar of 15% and 90% for predicting no change", "least_change_taken_as_resolved": "57%"}, "mean bond length": {"bar": "missed, with an error in a change of 2.7% among films, against a bar of 2% and 22% for predicting no change", "least_change_taken_as_resolved": "4%"}, "mean coordination number": {"bar": "missed, with an error in a change of 13% (15% among films), against a bar of 10% and 69% for predicting no change", "least_change_taken_as_resolved": "17%"}}}, "atoms_in_the_cell": {"Al": 14, "O": 56, "Zn": 35}, "density_g_per_cm3": 4.651, "youngs_modulus_gpa": 95.702, "mean_coordination": 4.122, "mean_bond_length_angstrom": 1.923, "formation_energy_ev_per_atom": -2.085, "static_dielectric_constant": 11.33, "refractive_index": 1.906, "bulk_modulus_gpa": 98.392, "shear_modulus_gpa": 35.766, "electronic_dielectric_constant": 3.511, "hse06_gap_between_levels_at_gamma_ev": 3.223, "failures": [], "structure_from_the_learned_potential": {"cubic_cell_side_angstrom": 10.867, "positions_angstrom": {"Al": [[2.244, 3.785, 5.66], [8.577, 4.528, 4.194], [9.05, 7.639, 3.894], [3.696, 4.991, 9.632], [6.152, 2.21, 5.968], [1.358, 0.517, 10.139], [6.277, 3.655, 2.104], [9.471, 2.158, 5.948], [8.956, 6.569, 8.905], [1.356, 6.109, 7.883], [5.783, 0.131, 3.627], [5.547, 6.017, 1.023], [1.193, 7.623, 2.355], [1.387, 1.21, 7.153]], "O": [[7.989, 2.934, 9.066], [1.893, 6.158, 3.274], [10.145, 4.242, 0.206], [5.017, 6.612, 5.448], [8.531, 0.174, 8.729], [7.425, 8.059, 3.371], [1.925, 5.41, 6.349], [6.689, 4.726, 0.72], [3.953, 3.267, 9.735], [5.368, 1.287, 7.297], [8.667, 8.308, 8.988], [1.079, 6.992, 0.671], [4.635, 6.019, 8.556], [2.974, 8.58, 2.312], [4.162, 9.407, 7.686], [5.116, 5.309, 2.605], [5.407, 1.581, 4.515], [2.247, 0.572, 8.617], [9.703, 4.32, 2.891], [9.64, 8.862, 5.014], [1.3, 10.664, 6.154], [6.032, 7.682, 0.757], [5.017, 9.738, 4.608], [10.22, 7.182, 2.664], [0.965, 3.182, 4.615], [9.772, 1.124, 4.581], [8.724, 6.291, 10.608], [1.834, 3.824, 1.431], [0.495, 9.863, 10.495], [6.012, 3.926, 6.41], [4.787, 2.6, 1.894], [8.645, 6.19, 4.799], [2.581, 0.668, 3.572], [2.535, 2.514, 6.823], [1.983, 5.173, 9.22], [7.016, 3.913, 3.728], [0.698, 9.399, 2.769], [7.537, 0.106, 3.439], [10.545, 1.203, 2.087], [1.896, 7.757, 8.26], [9.122, 3.89, 5.801], [10.634, 1.905, 7.228], [10.442, 6.14, 8.001], [5.441, 10.439, 1.957], [2.198, 8.349, 5.206], [7.448, 2.34, 1.457], [3.947, 5.738, 0.331], [0.147, 1.725, 10.129], [3.508, 8.901, 10.298], [8.652, 9.553, 0.803], [7.073, 9.454, 6.135], [7.784, 5.865, 7.75], [5.55, 0.618, 9.987], [3.582, 3.966, 4.518], [2.584, 0.782, 0.489], [7.799, 1.682, 6.317]], "Zn": [[8.215, 3.901, 10.77], [3.752, 2.24, 3.616], [2.931, 6.574, 5.027], [7.241, 9.469, 2.108], [4.049, 10.531, 9.368], [6.857, 1.266, 8.771], [10.3, 10.182, 1.588], [3.208, 5.167, 2.164], [7.713, 3.893, 7.436], [9.705, 5.794, 1.407], [3.998, 7.774, 8.754], [6.147, 8.057, 4.804], [2.318, 9.219, 6.991], [3.884, 2.203, 8.194], [3.199, 9.54, 4.077], [8.706, 1.587, 2.745], [4.471, 8.828, 1.106], [0.731, 4.515, 3.241], [1.638, 8.239, 10.214], [7.789, 7.918, 0.062], [5.336, 10.314, 6.516], [5.922, 1.185, 0.863], [3.29, 2.612, 0.589], [1.039, 5.134, 0.018], [5.367, 4.848, 4.543], [9.521, 9.905, 9.905], [8.041, 9.486, 7.671], [2.263, 10.464, 1.931], [0.74, 1.385, 3.84], [8.495, 10.446, 5.045], [9.465, 5.807, 6.425], [0.542, 9.467, 4.82], [0.089, 2.682, 0.952], [9.625, 1.875, 8.893], [5.829, 5.85, 7.104]]}}, "structure_relaxed_by_dft": {"cubic_cell_side_angstrom": 10.834, "positions_angstrom": {"Al": [[2.234, 3.779, 5.635], [8.543, 4.508, 4.182], [9.001, 7.618, 3.882], [3.7, 4.97, 9.612], [6.129, 2.204, 5.947], [1.364, 0.514, 10.103], [6.261, 3.654, 2.095], [9.448, 2.153, 5.926], [8.938, 6.547, 8.879], [1.358, 6.076, 7.867], [5.742, 0.138, 3.608], [5.535, 6.013, 1.02], [1.187, 7.597, 2.363], [1.394, 1.215, 7.124]], "O": [[7.959, 2.92, 9.041], [1.881, 6.136, 3.277], [10.118, 4.227, 0.197], [4.997, 6.592, 5.435], [8.535, 0.174, 8.649], [7.387, 8.023, 3.332], [1.919, 5.39, 6.334], [6.673, 4.727, 0.714], [3.976, 3.251, 9.716], [5.352, 1.278, 7.27], [8.653, 8.287, 8.947], [1.058, 6.962, 0.682], [4.635, 5.998, 8.541], [2.949, 8.54, 2.319], [4.155, 9.365, 7.675], [5.123, 5.309, 2.606], [5.372, 1.582, 4.501], [2.255, 0.576, 8.584], [9.663, 4.304, 2.875], [9.582, 8.827, 5.021], [1.284, 10.628, 6.139], [6.009, 7.68, 0.739], [4.99, 9.707, 4.585], [10.188, 7.157, 2.675], [0.956, 3.164, 4.599], [9.739, 1.116, 4.561], [8.711, 6.291, 10.582], [1.837, 3.802, 1.446], [0.493, 9.838, 10.478], [5.99, 3.914, 6.396], [4.785, 2.596, 1.895], [8.588, 6.169, 4.78], [2.574, 0.655, 3.558], [2.549, 2.504, 6.783], [1.988, 5.132, 9.196], [6.994, 3.87, 3.721], [0.685, 9.369, 2.779], [7.494, 0.115, 3.415], [10.514, 1.184, 2.073], [1.887, 7.721, 8.252], [9.095, 3.883, 5.787], [10.615, 1.917, 7.198], [10.416, 6.109, 7.975], [5.398, 10.419, 1.943], [2.175, 8.31, 5.214], [7.445, 2.351, 1.425], [3.928, 5.722, 0.343], [0.166, 1.731, 10.09], [3.482, 8.876, 10.279], [8.608, 9.548, 0.78], [7.034, 9.416, 6.1], [7.764, 5.859, 7.72], [5.562, 0.595, 9.949], [3.56, 3.978, 4.484], [2.595, 0.772, 0.477], [7.775, 1.67, 6.279]], "Zn": [[8.19, 3.855, 10.761], [3.719, 2.242, 3.602], [2.934, 6.552, 5.019], [7.193, 9.44, 2.08], [4.043, 10.498, 9.357], [6.852, 1.241, 8.716], [10.258, 10.129, 1.581], [3.209, 5.147, 2.188], [7.694, 3.892, 7.423], [9.667, 5.786, 1.395], [3.993, 7.747, 8.751], [6.124, 8.032, 4.786], [2.304, 9.19, 6.993], [3.879, 2.197, 8.17], [3.164, 9.513, 4.088], [8.682, 1.584, 2.734], [4.443, 8.804, 1.118], [0.717, 4.509, 3.238], [1.62, 8.202, 10.194], [7.759, 7.916, 0.023], [5.302, 10.279, 6.489], [5.919, 1.19, 0.847], [3.284, 2.602, 0.595], [1.048, 5.106, 0.031], [5.362, 4.828, 4.537], [9.499, 9.893, 9.853], [8.041, 9.444, 7.609], [2.243, 10.426, 1.913], [0.74, 1.367, 3.82], [8.448, 10.431, 5.027], [9.448, 5.803, 6.392], [0.523, 9.419, 4.824], [0.087, 2.67, 0.955], [9.609, 1.895, 8.864], [5.825, 5.846, 7.085]]}}, "run_times": ["melt and quench on the learned potential PET-MAD-S 1.6, 2 runs (96 atoms): 3,038 to 3,319 s each on 16 vCPUs (AMD EPYC).", "r²SCAN response to a field in our DFT code, 4 runs (96 to 105 atoms): 25 to 26 s each on one H100."]}